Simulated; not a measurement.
{"formula": "Sr3Ge5", "space_group": "Cmcm", "property": "electric field gradients and quadrupole couplings", "method": {"name": "r²SCAN", "program": "dft", "known_error": "In our tests on 74 crystals, 83 quadrupole couplings of various elements lay typically 10% from the measured ones, and within 25% four times in five, though small ones can be far off."}, "notes": ["The gradients are for atoms at rest. Vzz is the tensor's principal value of largest size. A coupling is the size of eQVzz/h, for the isotope's tabulated quadrupole moment Q (Stone, IAEA, INDC(NDS)-0833, 2021). A site's number counts its element's sites in the structure's order."], "caution": "Some of these results are doubtful; see the notes after them.", "values": {"sites": {"Sr1": {"Vzz_1e21_V_per_m2": -1.34, "asymmetry": 0.65, "isotope": "87Sr", "quadrupole_coupling_size_MHz": 9.86, "highest_NQR_line_MHz": 1.59}, "Sr2": {"Vzz_1e21_V_per_m2": 1.22, "asymmetry": 0.23, "isotope": "87Sr", "quadrupole_coupling_size_MHz": 9.01, "highest_NQR_line_MHz": 1.5}, "Ge1": {"Vzz_1e21_V_per_m2": -2.69, "asymmetry": 0.78, "Vzz_axis": "along c", "isotope": "73Ge", "quadrupole_coupling_size_MHz": 12.8, "highest_NQR_line_MHz": 2.02}, "Ge2": {"Vzz_1e21_V_per_m2": -8.16, "asymmetry": 0.64, "Vzz_axis": "at 57° to its shortest bond (to Ge)", "isotope": "73Ge", "quadrupole_coupling_size_MHz": 38.7, "highest_NQR_line_MHz": 6.23}, "Ge3": {"Vzz_1e21_V_per_m2": -3.31, "asymmetry": 0.34, "Vzz_axis": "at 81° to its shortest bond (to Ge)", "isotope": "73Ge", "quadrupole_coupling_size_MHz": 15.7, "highest_NQR_line_MHz": 2.59}}}, "structure": {"cell": {"a": 9.997, "b": 8.202, "c": 10.049}, "sites": [["Sr", "4c", 0, 0.1578, 0.25], ["Sr", "8e", 0.2932, 0, 0], ["Ge", "4c", 0, 0.5672, 0.25], ["Ge", "8f", 0, 0.1954, 0.5648], ["Ge", "8g", 0.1856, 0.7893, 0.25]], "relaxed_in": "r²SCAN", "starting_structure": "a guess, made by putting other elements into another crystal's structure, and relaxing or resizing it with learned potentials"}, "ground_state": {"method": "r²SCAN", "program": "dft", "energy_above_hull_meV_per_atom": 35, "magnetic_order": "none"}, "notes_on_the_results": {"notes": ["By Löwdin's projections, Ge1's p orbital along the axis of Vzz holds 0.93 electrons, and the two across it 0.87 each on average; Ge2's p orbital along the axis of Vzz holds 1.03 electrons, and the two across it 0.85 each on average; Ge3's p orbital along the axis of Vzz holds 1.01 electrons, and the two across it 0.89 each on average. These counts move charge from anions to cations, so they compare only between sites with like neighbours, and to about 0.03 electron. In our tests an imbalance of under 0.2 electron followed the gradient poorly.", "At Sr1 and Sr2, a coarser mesh of k-points may change the gradient by up to a quarter, or by 0.04 × 10²¹ V/m² where it is small.", "The remaining notes are on the crystal's structure and ground state.", "Another structure of this formula, one built by analogy with a form of Yb₃Ge₅, in space group P-62m, lies 17 meV per atom below the crystal."]}, "run_times": {"this_property": ["r²SCAN single point with electric field gradients, 2 runs (16 atoms): 16 s (216 k-points) and 22 s (500 k-points) on 16 vCPUs.", "r²SCAN single point (16 atoms, 216 k-points): 18 s on 16 vCPUs (AMD EPYC).", "Together these used 15 vCPU-minutes."]}}